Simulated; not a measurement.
{"formula": "Sr4As2O", "space_group": "I4/mmm", "property": "point defect", "of": {"defect": "O vacancy"}, "method": {"name": "r²SCAN+rVV10 supercell at one k-point, searched from several starting structures in PBEsol, corrected for its size, and set against HSE06's band edges", "program": "VASP 6.6.1, with our DFT code for the band edges and the permittivity, and pydefect 0.10.1 for the correction", "known_error": "Seven anion vacancies' levels were 0.6 eV from measured ones on average; formation energies were 0.5 eV off for Schottky and Frenkel pairs, nearly all in halides, and a like calculation of neutral oxygen vacancies was 0.8 eV off."}, "notes": ["Charges from +2 to 0 were calculated, in a supercell of 56 atoms whose images lie 9.7 Å apart. There, at one mean-value k-point, away from Γ, VASP relaxed five defect structures with PBEsol, and then, with r²SCAN+rVV10, the best at each charge that the defect held. A relaxation stops, often at its first step in the second functional, once it is predicted to gain under 4 meV more in the first or 8 meV in the second, and that gain is counted. One that runs out of steps may have up to 50 meV left. The size correction (after Kumagai and Oba) uses a static permittivity of 25 to 44 by axis.", "The remaining notes are on the crystal's structure and ground state.", "The gap in r²SCAN+rVV10 is typically 20 to 30% too narrow, by our tests."], "caution": "Some of these results are doubtful; see the notes after them.", "values": {"host_band_gap_eV": 1.83, "stable_charges": [2, 1, 0], "further_charges_may_be_stable": true, "transition_levels": [{"charges": "+2/+1", "above_valence_band_eV": 0.04, "below_conduction_band_eV": 1.79}, {"charges": "+1/0", "above_valence_band_eV": 1.59, "below_conduction_band_eV": 0.24}], "formation_energy_with_fermi_level_at_valence_band_top_eV": {"+2": -0.91, "+1": -0.87, "0": 0.71}, "formation_energy_with_fermi_level_in_mid_gap_eV": 0.04, "growth_for_these_energies": {"favours_the_defect": "most", "chemical_potentials_from_elements_at_0_K_eV": {"O": -6.28}, "in_equilibrium_with": ["elemental Sr", "solid Sr₅As₃ from the Materials Project"]}, "opposite_growth": {"chemical_potentials_from_elements_at_0_K_eV": {"O": -4.18}, "in_equilibrium_with": ["solid SrO from the Materials Project", "solid SrAs from the Materials Project"], "adds_to_formation_energy_eV": 2.09}, "unpaired_electrons": {"+2": 0, "+1": 1, "0": 0}, "capture_of_a_carrier": {"charge_before": 0, "captures": "hole", "zero_phonon_line_eV": 1.59, "relaxation_energy_eV": 0.26, "mean_phonon_energy_meV": 22, "huang_rhys_factor": 11.7, "classical_barrier_to_nonradiative_capture_eV": 1.66, "emission_peak_if_radiative_eV": 1.32, "emission_width_at_300_K_eV": 0.28}}, "structure": {"cell": {"a": 4.827, "c": 16.284}, "sites": [["Sr", "4c", 0, 0.5, 0], ["Sr", "4e", 0, 0, 0.1731], ["As", "4e", 0, 0, 0.364], ["O", "2a", 0, 0, 0]], "relaxed_in": "r²SCAN+rVV10", "starting_structure": "a calculated one from the Materials Project"}, "ground_state": {"method": "r²SCAN+rVV10", "program": "our DFT code", "energy_above_hull_meV_per_atom": 0, "magnetic_order": "none"}, "notes_on_the_results": {"notes": ["Aligned by the mean electrostatic potential, HSE06's valence-band top lies 0.24 eV below r²SCAN+rVV10's, and its conduction-band bottom 0.10 eV above r²SCAN+rVV10's, whose gap is 1.49 eV with the supercell's settings. Unless it is said below, a deep level stays put while those edges move, so its depth changes by that edge's shift.", "At a charge of +2, its 6 nearest Sr (at first 2.41 to 2.82 Å away) move about 0.15 Å outwards. At a charge of +1, with one unpaired electron and 79% of the atoms' spin on six Sr, its 6 nearest Sr (at first 2.41 to 2.82 Å away) move about 0.1 Å outwards. At a charge of 0, its 6 nearest Sr (at first 2.41 to 2.82 Å away) move about 0.05 Å outwards.", "At a charge of 0 the defect can capture a hole from the valence-band top, which frees 1.59 eV. The atoms then move, by 1.6 amu^½ Å in mass-weighted distance, and give 0.26 eV to phonons, so the emission peaks at 1.32 eV. Of that relaxation, 0.13 eV is the correction for the cell's size, mostly for the ions' polarisation beyond it. The motion and its forces are only those within the cell. By the forces that set off that motion, the phonons' mean energy is 22 meV, and so the Huang–Rhys factor is 12. That makes the band 0.18 eV wide at half its height in the cold, and 0.28 eV at 300 K. The two states' parabolas cross 1.7 eV up, which is the classical barrier to capture without light. Any error in HSE06's gap passes into these energies. Stiff modes rule the phonons' mean energy, so the Huang–Rhys factor is a lower bound. In our tests in GaN, this method's emission peaks were 0.15 to 0.9 eV too low.", "No run was made at a negative charge, since the search stops where PBEsol shows no level of the defect's own for more electrons, so such a state isn't ruled out. That near the valence-band top, and at so high a charge, (+2/+1) may not lie in the gap at all, given the error of the correction for the cell's size.", "O₂ is taken as no richer than at 1000 K and 1 bar, and all else is at 0 K. With the Fermi level less than 0.87 eV above the valence-band top its energy is below zero, so it would form until it had pushed the Fermi level back.", "The level (+2/+1) lies inside r²SCAN's own valence band, and would leave the gap if it moved with that edge to HSE06's."]}, "run_times": {"this_property": ["Our DFT code, r²SCAN single point, 2 runs (7 atoms): 6 s (75 k-points) and 7 s (243 k-points) on 4 vCPUs (AMD EPYC).", "Our DFT code, r²SCAN single point with band energies, 2 runs (7 atoms, 75 k-points): 6 s (bands at 6 k-points) and 13 s (bands at 39 k-points) on 4 vCPUs (AMD EPYC).", "Our DFT code, HSE06 single point with band energies (7 atoms, 75 k-points, bands at 1 k-point): 24 s on 16 vCPUs (AMD EPYC).", "Our DFT code, r²SCAN single point with band energies (7 atoms, 147 k-points, bands at 4 k-points): 8 s on 4 vCPUs (AMD EPYC).", "Our DFT code, r²SCAN DFPT Γ-point phonons, permittivity and Born charges with their ground state (7 atoms, 72 k-points, further k-points of its own for the field's response): 18 s on 16 vCPUs (AMD EPYC).", "Our DFT code, r²SCAN DFPT Γ-point phonons with their ground state (7 atoms, 392 k-points): 32 s on 16 vCPUs (AMD EPYC).", "pydefect, finite-size charge corrections, 7 runs: 2 to 3 s each on 4 vCPUs (AMD EPYC), summing to 18 s.", "Its runs, timed or not, include those on the perfect crystal, and any on an element, but not those behind its hull of competing phases."]}}